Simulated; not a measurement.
{"formula": "Li2MnOF3", "space_group": "P4_1", "property": "magnetic ground state among collinear orders", "method": {"name": "r²SCAN+U (U = 1.7 eV on Mn)", "program": "dft", "known_error": "On oxides and halides with a U in our tests, it told rightly whether a magnet has a net moment or is an antiferromagnet in 158 of 184, missed measured ordered moments by 0.3 μB on average, and gave an order to 10 of 11 that really have none. Its competing phases and elements may have used any of our builds. Put on one zero, their energies agreed within 0.13 meV per atom in nine of ten, but about one magnetic run in fifty ended in another state."}, "notes": ["The moments are spins alone, and a site's is that within a sphere whose radius is about 0.4 of its atom's shortest bond.", "A label such as F1 counts that element's sites, in the structure's order.", "In our tests on five chlorides and bromides, the gap in r²SCAN with a U was up to 1.5 eV too narrow. We have tested no fluoride, whose gap may be several eV too narrow."], "caution": "Some of these results are doubtful; see the notes after them.", "structure": {"cell": {"a": 5.939, "c": 8.13}, "sites": [["Li", "4a", 0.0177, 0.2305, 0], ["Li", "4a", 0.2425, 0.7348, 0.1134], ["Mn", "4a", 0.2432, 0.5027, 0.7508], ["O", "4a", 0.28, 0.4654, 0.9766], ["F", "4a", -0.0045, 0.7565, 0.7366], ["F", "4a", 0.024, 0.2598, 0.7515], ["F", "4a", 0.2192, 0.4994, 0.5087]], "relaxed_in": "r²SCAN+U (U = 1.7 eV on Mn)", "starting_structure": "a calculated one from the Materials Project"}, "values": {"magnetic_order": "ferromagnetic", "kind_of_order_is_decided_in_this_method": false, "net_moment_μB_per_formula_unit": 4.0, "magnetisation_T": 0.65, "site_moments_μB": {"Mn": 3.32, "O": -0.04, "F1": 0.05, "F3": 0.04}, "list_of_orders": [{"order": "parallel spins", "energy_meV_per_magnetic_atom": 0}, {"order": "spins opposed in none of the Mn–Mn pairs at 2.96 Å and half at 4.99 Å", "energy_meV_per_magnetic_atom": 0.3}, {"order": "spins opposed in none of the Mn–Mn pairs at 2.96 Å and all at 4.99 Å", "energy_meV_per_magnetic_atom": 0.6}, {"order": "spins opposed in 1/4 of the Mn–Mn pairs at 2.96 Å and half at 4.99 Å", "energy_meV_per_magnetic_atom": 9.1}, {"order": "spins opposed in all of the Mn–Mn pairs at 2.96 Å and none at 4.99 Å", "energy_meV_per_magnetic_atom": 33}]}, "ground_state": {"method": "r²SCAN+U", "program": "dft", "energy_above_hull_meV_per_atom": 49}, "notes_on_the_results": {"notes": ["By their coarse meshes of k-points, the list's energies can be several meV off.", "The magnetic order is undecided, since the lowest states are too close to rank with confidence. One of them has opposed spins and no net moment, and the values are for another.", "This is the lowest state found from nine collinear starts. The list's distances and energies, per Mn, are from rougher runs with fewer k-points, on the structure relaxed from parallel spins. With the full k-points, and relaxed only where that promised a gain, the best other state lies 0.3 meV per Mn higher. The gap depends on the order: in r²SCAN+U and on the same k-points, another state, with opposed spins and no net moment, has a gap that is 0.07 eV wider. In the rougher runs, an opposed order at +0.6 meV per Mn has a gap in r²SCAN+U that is 0.12 eV wider than parallel spins'. The list leaves out further states, from +17.1 up.", "The electrons with a U may settle in several states, and this is the lowest that a search found in this cell."]}}